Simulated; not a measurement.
{"formula": "CoSnF6", "space_group": "R-3", "property": "band gap", "method": {"name": "HSE06, without phonons or spin–orbit coupling, but for the values that name the coupling", "program": "dft", "known_error": "In our tests on 44 magnetic insulators of 3d metals, HSE06 missed the measured gap, mostly an edge of absorption, by 0.7 eV on average, and was usually too wide."}, "notes": ["Whether the gap is direct is judged in the zone of the magnetic cell, which is twice as large as the crystal's primitive cell and folds its bands.", "Excitations within a partly filled d shell can absorb light far below this gap.", "That is with the moments along c, and is only an estimate, since a magnet's band edges may be other states in the two methods.", "The remaining notes are on the crystal's structure and ground state.", "r²SCAN+U can choose the wrong magnetic order, or give one to a crystal that really has none."], "structure": {"cell": {"a": 5.176, "c": 13.853}, "sites": [["Co", "3a", 0, 0, 0], ["Sn", "3b", 0, 0, 0.5], ["F", "18f", 0.0066, 0.373, 0.2489]], "relaxed_in": "r²SCAN+U (U = 2.3 eV on Co)", "starting_structure": "a calculated one from the Materials Project"}, "values": {"band_gap_eV": 4.18, "gap_type": "indirect, but nearly direct", "least_direct_gap_eV": 4.2, "band_gap_with_spin_orbit_eV": 4.18, "sizes_of_the_largest_moments_within_atomic_spheres_μB": {"Co": 2.67}}, "ground_state": {"method": "r²SCAN+U", "program": "dft", "energy_above_hull_meV_per_atom": 0, "band_gap_eV": 3.33, "band_gap_with_spin_orbit_eV": 3.33, "magnetic_order": "antiferromagnetic"}, "notes_on_the_results": {"notes": ["Spin–orbit coupling doesn't change the gap in r²SCAN+U on this structure, and so is taken not to change HSE06's."]}, "run_times": {"this_property": ["HSE06 single point (16 atoms, 32 k-points, spin-polarised): 48 s on 16 vCPUs (AMD EPYC)."]}}